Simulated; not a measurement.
{"formula": "Ni(H2PO4)2·2H2O", "space_group": "P2_1/c", "property": "one free layer's structure and bands, and the energy to peel it off the crystal", "method": {"name": "r²SCAN+U+rVV10 (U = 2.4 eV on Ni), with HSE06 for the gap that is marked so", "program": "dft", "known_error": "Layers with moments or a Hubbard U are all but untested against measurement, and in our tests of r²SCAN+rVV10 on others its exfoliation energies lay within the wide scatter of measurements for three crystals and 35% under the one measurement for a fourth, the gaps of 11 monolayers were on average a fifth narrower than tunnelling spectra give on a substrate (which itself narrows them), and the ionisation energies of three dichalcogenides were within 0.15 eV of the usual values on a substrate, so that with the narrow gaps their affinities came out 0.4 to 0.6 eV too large, while wide-gap BN's ionisation energy was 1.5 eV too small. Those tests were all without HSE06."}, "notes": ["Energies are for each Å² that the layer has in the crystal.", "The layers touch through hydrogen atoms and may be held by hydrogen bonds, which hold none of the crystals in our tests.", "The layer's gap and levels depend on the Hubbard U, and on the program: in our tests on three such layers, two programs' gaps differed by 0.03 to 0.5 eV.", "The layer's values leave out spin–orbit coupling.", "The free layer keeps the order of spins that it has within the crystal, and no other was tried.", "The shortest contact between the crystal's layers is H–O.", "The layer was relaxed with about 14 Å of vacuum between its images, keeping its symmetry, and wasn't tested for distortions or unstable vibrations. Its cell is converged to about 0.3% by its stress, with any steps made between relaxations in fixed cells.", "The space group and the ground state are the bulk crystal's, as are the sizes of the errors in the later notes, though their warnings about the method hold for the layer too.", "The remaining notes are on the crystal's structure and ground state.", "In our tests on oxides of divalent Mn or Ni, the gap in r²SCAN with a U was mostly too narrow, by up to 1.8 eV.", "r²SCAN+U+rVV10 can choose the wrong magnetic order, or give one to a crystal that really has none."], "caution": "Some of these results are doubtful; see the notes after them.", "structure": {"free_layer": {"layer_group_in_its_standard_setting": "p2_1/b11", "cell": {"a": 8.257, "b": 9.405, "gamma": 90.0}, "columns": ["element", "x", "y", "height_Å", "moment_within_its_sphere_μB"], "atoms": [["Ni", 0.0, 0.5, 0.0, 1.73], ["Ni", 0.5, 0.0, 0.0, -1.73], ["H", 0.0071, 0.4382, -2.405, 0.0], ["H", 0.5071, 0.0618, -2.405, 0.0], ["H", 0.3253, 0.0359, -2.058, 0.0], ["H", 0.8253, 0.4641, -2.058, 0.0], ["H", 0.067, 0.0067, -1.217, 0.0], ["H", 0.567, 0.4933, -1.217, 0.0], ["H", 0.0663, 0.7726, -0.846, 0.0], ["H", 0.5663, 0.7274, -0.846, 0.0], ["H", 0.4337, 0.2726, 0.846, 0.0], ["H", 0.9337, 0.2274, 0.846, 0.0], ["H", 0.433, 0.5067, 1.217, 0.0], ["H", 0.933, 0.9933, 1.217, 0.0], ["H", 0.1747, 0.5359, 2.058, 0.0], ["H", 0.6747, 0.9641, 2.058, 0.0], ["H", 0.4929, 0.9382, 2.405, 0.0], ["H", 0.9929, 0.5618, 2.405, 0.0], ["P", 0.163, 0.1899, -0.103, 0.0], ["P", 0.663, 0.3101, -0.103, 0.0], ["P", 0.337, 0.6899, 0.103, 0.0], ["P", 0.837, 0.8101, 0.103, 0.0], ["O", 0.4335, 0.9946, -2.002, -0.02], ["O", 0.9335, 0.5054, -2.002, 0.02], ["O", 0.1294, 0.0947, -1.393, 0.0], ["O", 0.6294, 0.4053, -1.393, 0.0], ["O", 0.4778, 0.6517, -0.912, 0.0], ["O", 0.9778, 0.8483, -0.912, 0.0], ["O", 0.1554, 0.3429, -0.508, 0.02], ["O", 0.6554, 0.1571, -0.508, -0.02], ["O", 0.1766, 0.6466, -0.504, 0.02], ["O", 0.6766, 0.8534, -0.504, -0.02], ["O", 0.3234, 0.1466, 0.504, -0.02], ["O", 0.8234, 0.3534, 0.504, 0.02], ["O", 0.3446, 0.8429, 0.508, -0.02], ["O", 0.8446, 0.6571, 0.508, 0.02], ["O", 0.0222, 0.1517, 0.912, 0.0], ["O", 0.5222, 0.3483, 0.912, 0.0], ["O", 0.3706, 0.5947, 1.393, 0.0], ["O", 0.8706, 0.9053, 1.393, 0.0], ["O", 0.0665, 0.4946, 2.002, 0.02], ["O", 0.5665, 0.0054, 2.002, -0.02]], "relaxed_in": "r²SCAN+U+rVV10 (U = 2.4 eV on Ni)"}, "bulk_crystal": {"cell": {"a": 5.211, "b": 9.792, "c": 8.569, "beta": 124.29}, "sites": [["Ni", "2a", 0, 0, 0], ["H", "4e", 0.1199, 0.2209, 0.5095], ["H", "4e", 0.4126, 0.5755, 0.3393], ["H", "4e", 0.4244, 0.0487, 0.7323], ["H", "4e", 0.4641, 0.611, 0.1017], ["P", "4e", 0.0986, 0.7156, 0.8387], ["O", "4e", 0.0127, 0.1678, 0.8578], ["O", "4e", 0.1325, 0.6306, 0.3631], ["O", "4e", 0.1393, 0.1651, 0.6154], ["O", "4e", 0.4167, 0.6431, 0.9777], ["O", "4e", 0.462, 0.0363, 0.2047]], "relaxed_in": "r²SCAN+U+rVV10 (U = 2.4 eV on Ni)", "starting_structure": "a calculated one from the Materials Project"}}, "values": {"exfoliation_energy_meV_per_Å2": 32.0, "exfoliation_energy_meV_per_atom": 64, "exfoliation_energy_without_relaxing_the_layer_meV_per_Å2": 65.0, "layer_band_gap_eV": 4.91, "layer_gap_is_direct": null, "layer_least_direct_gap_eV": 4.92, "layer_least_direct_gap_at": "Γ", "layer_band_gap_hse06_eV": 6.13, "layer_ionisation_energy_eV": 6.63, "layer_electron_affinity_eV": 1.73, "layer_magnetic_order": "antiferromagnetic", "layer_thickness_between_outermost_nuclei_Å": 4.81, "layer_strain_when_freed_percent": {"least": -4.0, "greatest": -3.6}, "layer_spacing_in_the_crystal_Å": 4.3, "shortest_contact_between_layers_Å": 1.65}, "ground_state": {"method": "r²SCAN+U+rVV10", "program": "dft", "energy_above_hull_meV_per_atom": 0, "magnetic_order": "antiferromagnetic"}, "notes_on_the_results": {"notes": ["The layer changes its shape when it's freed, with atoms moving by up to 1.3 Å.", "The layer's gap comes out indirect, with its valence top at Γ and its conduction bottom at S, but by under 0.1 eV, too little for the method to settle.", "In HSE06, by the DFT code, at the same positions and without spin–orbit coupling, the layer's gap is 6.13 eV. The crystal's gap in HSE06 is 6.05 eV.", "Another pattern of opposed spins may be lower in the crystal."]}, "run_times": {"this_property": ["r²SCAN+U+rVV10 single point, 5 runs (42 atoms, spin-polarised): from 17 s to 22 s (both of those: 9 k-points, cell with vacuum) on 16 vCPUs (AMD EPYC), summing to 98 s.", "r²SCAN+U+rVV10 relaxation in a fixed cell, 6 runs (42 atoms, 9 k-points, spin-polarised, cell with vacuum): from 38 s (8 steps) to 1.7 min (14 steps) on 16 vCPUs (AMD EPYC), summing to 5.6 min.", "r²SCAN+U+rVV10 single point with band energies, 2 runs (42 atoms, 9 k-points, spin-polarised, cell with vacuum): 66 s (bands at 49 k-points) and 97 s (bands at 62 k-points) on 16 vCPUs (AMD EPYC).", "HSE06 single point with band energies (42 atoms, 4 k-points, bands at 3 k-points, spin-polarised, cell with vacuum): 74 s on 32 vCPUs (AMD EPYC).", "HSE06 single point with band energies (42 atoms, 20 k-points, bands at 3 k-points, spin-polarised): 92 s on 16 vCPUs (AMD EPYC).", "Together these used 3.7 vCPU-hours."]}}